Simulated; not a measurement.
{"formula": "Li4TaNb3O12", "space_group": "R3", "property": "point defect", "of": {"defect": "W on Ta's site"}, "method": {"name": "HSE06 supercell at one k-point, with the atoms relaxed from where r²SCAN left them after a search in PBEsol, and corrected for its size, with r²SCAN's changes of energy in a larger supercell of 220 atoms", "program": "VASP 6.6.1, with our DFT code for the band gap and the permittivities, and pydefect 0.10.1 for the correction", "known_error": "Twenty donors' levels were 0.13 eV from measured ones on average, but the eight deeper than 0.1 eV were 0.3 off and the worst 1.2; those tests had no larger supercell and no relaxation in the hybrid."}, "notes": ["Charges from +1 to −3 were calculated, in a supercell of 80 atoms whose images lie 10.3 Å apart. There, at one mean-value k-point, away from Γ, VASP relaxed 20 defect structures with PBEsol, and then, with r²SCAN, the best at each charge that the defect held. A relaxation stops, often at its first step in the second functional, once it is predicted to gain under 4 meV more in the first or 8 meV in the second, and that gain is counted. One that runs out of steps may have up to 50 meV left. The size correction (after Kumagai and Oba) uses a static permittivity of 26 to 41 by axis.", "Where W has a partly filled d or f shell, its levels are less sure, since its starting structures and spins are r²SCAN's, and a hybrid too can misplace such a shell.", "Each charge's spin was chosen in PBEsol, at a k-point that splits degenerate levels, so a higher one may be the true one. Only the nearest neighbours are listed, so longer bonds may be left out.", "The remaining notes are on the crystal's structure and ground state.", "In a wide-gap oxide of Ti, V, Nb, Ta, Mo or W, the gap in r²SCAN is typically 0 to 15% below the measured edge of absorption, by our tests."], "caution": "Some of these results are doubtful; see the notes after them.", "structure": {"cell": {"a": 5.137, "c": 27.725}, "sites": [["Li", "3a", 0, 0, 0], ["Li", "3a", 0, 0, 0.248], ["Li", "3a", 0, 0, 0.4984], ["Li", "3a", 0, 0, 0.7486], ["Ta", "3a", 0, 0, 0.3573], ["Nb", "3a", 0, 0, 0.1076], ["Nb", "3a", 0, 0, 0.6077], ["Nb", "3a", 0, 0, 0.8577], ["O", "9b", 0.0099, 0.3783, 0.4732], ["O", "9b", 0.0105, 0.6318, 0.723], ["O", "9b", 0.0101, 0.6316, 0.2232], ["O", "9b", 0.0108, 0.3799, 0.9732]], "relaxed_in": "r²SCAN", "starting_structure": "an ordered model of a disordered alloy, made by putting other elements into a structure from the Materials Project or the Crystallography Open Database and relaxing it with the learned potential PET-OMat"}, "values": {"host_band_gap_eV": 5.11, "stable_charges": [1, 0, -1], "further_charges_may_be_stable": true, "transition_levels": [{"charges": "+1/0", "above_valence_band_eV": 4.16, "below_conduction_band_eV": 0.95}, {"charges": "0/-1", "above_valence_band_eV": 4.29, "below_conduction_band_eV": 0.82}], "capture_of_a_carrier": {"charge_before": 0, "captures": "hole", "zero_phonon_line_eV": 4.16, "relaxation_energy_eV": 0.97, "mean_phonon_energy_meV": 86, "huang_rhys_factor": 11.3, "classical_barrier_to_nonradiative_capture_eV": 2.62, "emission_peak_if_radiative_eV": 3.19, "emission_width_at_300_K_eV": 0.7}}, "ground_state": {"method": "r²SCAN", "program": "our DFT code", "energy_above_hull_meV_per_atom": 1, "magnetic_order": "none"}, "notes_on_the_results": {"notes": ["VASP then relaxed the perfect cell and four of the defect's structures in HSE06, on the same lattice. The perfect cell's atoms moved by up to 0.02 Å, which gained 0.14 eV, and the defect's structures were given the same moves beforehand. The valence-band top is the perfect cell's highest level, moved by r²SCAN's step from its k-point to the true top. The gap of 5.11 eV is HSE06's by our DFT code on r²SCAN's structure, plus the 0.08 eV by which relaxing widened it at the cell's k-point. These values leave out spin–orbit coupling, which narrows the ground state's gap by 0.05 eV.", "With r²SCAN, VASP also relaxed the states that are stable or nearly so in a larger supercell, of 220 atoms whose images lie 13.6 Å apart, and corrected them likewise. That changed their energies by +0.01 eV at +1, +0.04 eV at 0, +0.03 eV at −1 and +0.13 eV at −2. HSE06 wasn't run in that cell, and its energies at those charges are given the same changes.", "As the Fermi level rises through the gap, the defect's charge goes from +1 to 0, then −1. (+1/0) lies 4.16 eV above the valence-band top and 0.95 eV below the conduction-band bottom. (0/−1) lies 4.29 eV above the valence-band top and 0.82 eV below the conduction-band bottom.", "Counting from the valence-band top, the study from r²SCAN's energies, in HSE06's gap of 5.03 eV on r²SCAN's structure, has (+1/0) at 4.20 eV; (0/−1) at 4.29 eV. Not all of that study's levels are settled.", "At a charge of +1, it has 6 O at 1.80 to 2.06 Å, where Ta had 6 O at 1.88 to 2.11 Å. At a charge of 0, with one unpaired electron and 66% of the atoms' spin on one W, it has 6 O at 1.81 to 2.05 Å, where Ta had 6 O at 1.88 to 2.11 Å. At a charge of −1, with two unpaired electrons and 62% of the atoms' spin on one W, it has 6 O at 1.91 to 2.05 Å, where Ta had 6 O at 1.88 to 2.11 Å.", "The defect's own relaxation in HSE06 gained 0.01 eV at +1, 0.08 eV at 0 and 0.09 eV at −1.", "At a charge of 0 the defect can capture a hole from the valence-band top, which frees 4.16 eV. The atoms then move, by 1.9 amu^½ Å in mass-weighted distance, and give 0.97 eV to phonons, so the emission peaks at 3.19 eV. Of that relaxation, 0.36 eV is the correction for the cell's size, mostly for the ions' polarisation beyond it. The motion and its forces are only those within the cell. By the forces that set off that motion, the phonons' mean energy is 86 meV, and so the Huang–Rhys factor is 11. That makes the band 0.68 eV wide at half its height in the cold, and 0.70 eV at 300 K. The two states' parabolas cross 2.6 eV up, which is the classical barrier to capture without light. Any error in HSE06's gap passes into these energies. Stiff modes rule the phonons' mean energy, so the Huang–Rhys factor is a lower bound. In our one test, HSE06 put the emission of C in GaN 0.6 eV too low.", "These further numbers aren't settled. A state at a charge of −2 isn't counted, since a carrier is held only weakly or loosely, and a distortion that wasn't calculated might trap it. If it is counted, then by HSE06's own states, at +1, 0, −1 and −2, (−1/−2) lies 0.46 eV below the conduction-band bottom. The energy of so spread an electron depends on the cell. At its one k-point, the perfect crystal's lowest empty level lies 0.00 eV above the conduction-band bottom, and the electron gains up to 0.15 eV by exchange with itself.", "The charge 0 is stable by only 0.06 eV, which is within this method's error, so it may not be stable at all. In such a compound of Nb and Ta, HSE06's gap may be too wide as well as too narrow, and the levels' depths err with it."]}, "run_times": {"this_property": ["Our DFT code, r²SCAN single point (20 atoms, 49 k-points): 5 s on 4 vCPUs (AMD EPYC 9R45).", "Our DFT code, HSE06 single point with band energies (20 atoms, 32 k-points, bands at 6 k-points): 65 s on 16 vCPUs (AMD EPYC).", "Our DFT code, r²SCAN single point with band energies (20 atoms, 108 k-points, bands at 4 k-points): 17 s on 4 vCPUs (AMD EPYC).", "Our DFT code, r²SCAN DFPT Γ-point phonons, permittivity and Born charges with their ground state (20 atoms, 49 k-points, further k-points of its own for the field's response): 37 s on 16 vCPUs (AMD EPYC).", "pydefect, finite-size charge corrections, 29 runs: 2 to 3 s each on 4 vCPUs, summing to 62 s.", "Its runs, timed or not, include those on the perfect crystal, and the semilocal search for the defect's structures."]}}